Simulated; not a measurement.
{"formula": "C16H8N2", "space_group": "P-1", "property": "electric field gradients and quadrupole couplings", "method": {"name": "r²SCAN+rVV10", "program": "dft", "known_error": "In our tests on 74 crystals, 83 quadrupole couplings of various elements lay typically 10% from the measured ones, and within 25% four times in five, though small ones can be far off."}, "notes": ["The gradients are for atoms at rest. Vzz is the tensor's principal value of largest size. A coupling is the size of eQVzz/h, for the isotope's tabulated quadrupole moment Q (Stone, IAEA, INDC(NDS)-0833, 2021). A site's number counts its element's sites in the structure's order.", "Our tests had no ²H, and no ¹⁴N in a molecule. Where water or a CH₃, NH₃ or NH₄ group turns, a measured coupling is an average, and can be far smaller."], "caution": "The crystal's structure or ground state is in some doubt; see the notes after the results.", "values": {"sites": {"C1": {"Vzz_1e21_V_per_m2": 3.5, "asymmetry": 0.12}, "C2": {"Vzz_1e21_V_per_m2": 3.43, "asymmetry": 0.14}, "C3": {"Vzz_1e21_V_per_m2": 2.85, "asymmetry": 0.41}, "C4": {"Vzz_1e21_V_per_m2": 2.56, "asymmetry": 0.45}, "C5": {"Vzz_1e21_V_per_m2": 2.67, "asymmetry": 0.31}, "C6": {"Vzz_1e21_V_per_m2": 2.64, "asymmetry": 0.29}, "C7": {"Vzz_1e21_V_per_m2": -3.6, "asymmetry": 0.08}, "C8": {"Vzz_1e21_V_per_m2": -1.93, "asymmetry": 0.14}, "H1": {"Vzz_1e21_V_per_m2": 2.85, "asymmetry": 0.06, "isotope": "2H", "quadrupole_coupling_size_MHz": 0.197, "highest_NQR_line_MHz": 0.151}, "H2": {"Vzz_1e21_V_per_m2": 2.81, "asymmetry": 0.06, "isotope": "2H", "quadrupole_coupling_size_MHz": 0.194, "highest_NQR_line_MHz": 0.149}, "H3": {"Vzz_1e21_V_per_m2": 2.86, "asymmetry": 0.04, "isotope": "2H", "quadrupole_coupling_size_MHz": 0.198, "highest_NQR_line_MHz": 0.15}, "H4": {"Vzz_1e21_V_per_m2": 2.86, "asymmetry": 0.08, "isotope": "2H", "quadrupole_coupling_size_MHz": 0.197, "highest_NQR_line_MHz": 0.152}, "N": {"Vzz_1e21_V_per_m2": -8.25, "asymmetry": 0.1, "Vzz_axis": "towards a neighbouring C", "isotope": "14N", "quadrupole_coupling_size_MHz": 4.08, "highest_NQR_line_MHz": 3.16}}}, "structure": {"cell": {"a": 3.739, "b": 8.262, "c": 9.004, "alpha": 72.6, "beta": 78.53, "gamma": 88.38}, "sites": [["C", "2i", 0.0111, 0.2671, 0.4085], ["C", "2i", 0.0473, 0.8461, 0.6758], ["C", "2i", 0.0934, 0.1907, 0.1653], ["C", "2i", 0.2082, 0.4158, 0.3318], ["C", "2i", 0.2969, 0.344, 0.0816], ["C", "2i", 0.3547, 0.4595, 0.1667], ["C", "2i", 0.3812, 0.2747, 0.8328], ["C", "2i", 0.4434, 0.3878, 0.9172], ["H", "2i", 0.0483, 0.1022, 0.1025], ["H", "2i", 0.1001, 0.7655, 0.4652], ["H", "2i", 0.2063, 0.963, 0.6151], ["H", "2i", 0.2574, 0.502, 0.3963], ["N", "2i", 0.327, 0.1835, 0.7632]], "relaxed_in": "r²SCAN+rVV10", "starting_structure": "a measured one from the Crystallography Open Database"}, "ground_state": {"method": "r²SCAN+rVV10", "program": "dft", "energy_above_hull_meV_per_atom": 248, "magnetic_order": "none"}, "notes_on_the_results": {"notes": ["By Löwdin's projections, N's p orbital along the axis of Vzz holds 1.49 electrons, and the two across it 1.10 each on average. These counts move charge from anions to cations, so they compare only between sites with like neighbours, and to about 0.03 electron. In our tests such counts followed large changes of a gradient, but not always those of about 10%.", "The remaining notes are on the crystal's structure and ground state.", "In our tests on crystals of molecules, so narrow a gap in r²SCAN+rVV10 was typically 25 to 40% narrower than HSE06's, which may itself be too narrow."]}, "run_times": {"this_property": ["r²SCAN+rVV10 single point with electric field gradients (26 atoms, 160 k-points): 8 s on 16 vCPUs (AMD EPYC).", "r²SCAN+rVV10 single point (26 atoms, 160 k-points): 14 s on 16 vCPUs (AMD EPYC).", "Together these used 5.9 vCPU-minutes."]}}